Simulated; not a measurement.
{"formula": "GdNi", "space_group": "Cmcm", "property": "relaxed structure and ground state", "method": {"name": "PBEsol", "program": "VASP 6.6.1", "in_general": "The crystal is relaxed with density functional theory in VASP, a plane-wave PAW code, using PBEsol, a GGA functional, with spin. DFT starts from a learned potential's guess (PET-MAD or PET-OMat) where that lies near the starting structure, and from the starting structure too where the guess goes far. A few collinear magnetic orders are tried wherever a moment survives, and the relaxation keeps the starting symmetry unless such an order lowers it. All this is at 0 K, for perfectly ordered crystals, without zero-point energy, spin–orbit coupling, a Hubbard U or long-range dispersion forces. VASP gives the energies, forces and stresses, and our own optimiser moves the atoms and the cell, with the stress corrected for the finite cutoff."}, "structure": {"cell": {"a": 3.688, "b": 10.114, "c": 4.172}, "sites": [["Gd", "4c", 0, 0.1387, 0.25], ["Ni", "4c", 0, 0.4269, 0.25]], "relaxed_in": "PBEsol", "starting_structure": "a measured one from the Crystallography Open Database", "before_relaxation": {"space_group": "Cmcm", "cell": {"a": 3.778, "b": 10.365, "c": 4.221}, "sites": [["Gd", "4c", 0, 0.14, 0.25], ["Ni", "4c", 0, 0.428, 0.25]]}}, "values": {"volume_Å3_per_atom": 19.45, "density_g_per_cm3": 9.22, "formation_energy_eV_per_atom": -0.394, "band_gap_eV": 0.0, "magnetic_order": "antiferromagnetic", "net_spin_moment_μB_per_formula_unit": 0.0, "largest_atomic_spin_moment_μB": 6.96}, "measured": ["Measured at an unlisted temperature: a = 3.778 Å, b = 10.365 Å and c = 4.221 Å (Blanco et al., Journal of Physics: Condensed Matter 4, 8233, 1992; COD 1539780). The relaxed volume is 5.8% smaller. In the measured cell, the relaxed fractional coordinates put every atom within 0.02 Å of its measured place."], "notes_on_the_results": {"notes": ["Relaxed GdNi: space group Cmcm, 4 atoms in the primitive cell, 19.45 Å³ per atom, 9.22 g/cm³", "Neighbours: Gd has 7 Ni (2 at 2.83, 4 at 2.86 and 1 at 2.91 Å) and 8 Gd (2 at 3.50, 4 at 3.58 and 2 at 3.69 Å). Ni has 2 Ni at 2.56 Å (109° apart) and 7 Gd (2 at 2.83, 4 at 2.86 and 1 at 2.91 Å).", "Formation energy: −0.394 eV per atom, from hcp Gd (space group P6_3/mmc, antiferromagnetic in PBEsol, unlike the real metal) and ferromagnetic fcc Ni (space group Fm-3m).", "Magnetism: undecided, since the lowest states are too close to rank with confidence. One has a net moment of 7.2 μB per formula unit, and the results here are for another, which is antiferromagnetic, with no net moment. Spins are opposed in all of the Gd–Gd pairs at 3.50 Å and in half at 3.58 Å. The spins form (110) layers 1.0 to 2.5 Å apart, two up and two down. The moments within atomic spheres, whose radii are about 0.4 of each atom's shortest bond and so grow with it, are Gd ±6.96, Ni ±0.03 μB.", "This is the lowest state found from nine collinear starts. On the structure relaxed from parallel spins, rougher runs with fewer k-points give the states these energies in meV per Gd, by the share of Gd–Gd pairs that are opposed: this order (all at 3.50 Å, half at 3.57 Å and all at 3.68 Å), −4.8; half at 3.50 Å, half at 3.57 Å and all at 3.68 Å, −2.2; parallel, 0; all at 3.50 Å, all at 3.57 Å and none at 3.68 Å, +0.4. With each relaxed and with the full k-points, this state lies 4.0 meV per Gd below parallel spins. The list leaves out further states, from +0.9 up.", "Band gap (PBEsol): none, so it is a metal. The density of states at the Fermi level, averaged over about 0.1 eV, is 0.73 per eV per atom."]}, "run_times": {"this_calculation": ["VASP, PBEsol single point, 13 runs (spin-polarised): from 35 s (4 atoms, 75 k-points, light settings) to 31 min (8 atoms, 720 k-points) on 16 vCPUs, summing to 75 min.", "The learned potential PET-OMat, finite-difference Hessian to precondition DFT's relaxation, 3 runs: from 7 s (4 atoms) to 8 s (8 atoms) on 4 vCPUs (Intel Xeon), summing to 22 s.", "VASP, PBEsol relaxation, 3 runs (spin-polarised): from 9.5 min (4 atoms, 240 k-points, 10 steps) to 20 min (8 atoms, 120 k-points, 5 steps) on 16 vCPUs (Intel Xeon), summing to 48 min.", "VASP, PBEsol single point with band energies (8 atoms, 720 k-points, bands at 224 k-points, spin-polarised): 39 min on 16 vCPUs (Intel Xeon).", "Together these used 43 vCPU-hours."]}}